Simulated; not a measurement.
{"formula": "Ba3Cr2O8", "space_group": "C2", "property": "the electronic and static permittivities, Born charges and optical vibrations at Γ", "method": {"name": "the dielectric response, starting from the crystal as relaxed in PBE+U (U = 2.8 eV on Cr)", "program": "our DFT code", "run_in": "PBE+U", "as_run": ["Our DFT code calculated the response to a field and the vibrations at Γ by perturbation theory in PBE+U, for the relaxed crystal, in its magnetic order."], "by_quantity": ["birefringence: PBE+U, of the electrons alone, at long wavelengths; in size", "refractive index: PBE+U, of the electrons alone, at long wavelengths"], "in_general": "Perturbation theory gives the electronic permittivity and, except in most magnets, the Born charges. Where it can't take the ground state's functional, another stands in. Harmonic vibrations give the ions' part. Against measurements, r²SCAN's electronic permittivity was typically 5% off (HSE06's 2%), at worst 31% high or 66% low, and the top frequency 3%. Across 120 crystals, r²SCAN's static permittivity was typically 4% off below 20, and 21% above. Our DFT code gives the electrons' response and force constants. A repeat uses VASP. Our own scripts take slopes where runs give only forces or Berry phases, impose symmetry and sum rules, find the modes, and apply Gonze and Lee's formulas.", "caveats": ["In our tests r²SCAN's ε∞ was 7% above measurement in GaAs, but 29% in Cu₂O, whose band edge has d states."]}, "notes": ["Our DFT code calculated the response to a field and the vibrations at Γ by perturbation theory in PBE+U, for the relaxed crystal, in its magnetic order."], "caution": "Some of these results are doubtful; see the notes after them.", "structure": {"cell": {"a": 10.071, "b": 5.814, "c": 7.893, "beta": 114.97}, "sites": [["Ba", "2a", 0, 0, 0], ["Ba", "4c", 0.2061, 0.9711, 0.6188], ["Cr", "4c", 0.0931, 0.4717, 0.78], ["O", "4c", 0.0109, 0.7157, 0.2972], ["O", "4c", 0.0182, 0.2352, 0.3085], ["O", "4c", 0.1711, 0.4357, 0.0151], ["O", "4c", 0.2266, 0.4786, 0.6978]], "relaxed_in": "PBE+U (U = 2.8 eV on Cr)", "starting_structure": "a measured one from the Crystallography Open Database"}, "values": {"electronic_permittivity": 4.72, "static_permittivity": null, "refractive_index": 2.173, "birefringence": 0.062, "lowest_optical_vibration_at_Γ_in_cm⁻¹": 19, "highest_vibration_at_Γ_without_the_longitudinal_shift_in_cm⁻¹": 819, "highest_vibration_at_Γ_with_the_longitudinal_shift_in_cm⁻¹": 877}, "notes_on_the_results": {"notes": ["Electronic permittivity ε∞, with the ions held: 4.83 along b, and from 4.56 to 4.77 in the plane of a and c, with a mean of 4.72. Well below the gap and above the vibrations, the mean gives a refractive index of 2.173, and the birefringence is 0.062. In PBE+U, whose gaps are usually too narrow, the least direct gap is only 0.63 eV, so the index and the figures that follow from it may be too large. In our tests r²SCAN's ε∞ was 7% above measurement in GaAs, but 29% in Cu₂O, whose band edge has d states.", "Born charges in e, as means over directions, with their range over an element's sites: Ba +2.81 to +3.10, Cr +3.43, O −2.03 to −1.96.", "The static permittivity is too unsure to count as a result. A polar vibration, at 19 cm⁻¹, is too near zero to tell whether the crystal would distort, since for such a vibration a real frequency under 22 cm⁻¹ can't be told from an imaginary one. As calculated, the static permittivity would be 23.6 along b, and from 14.4 to 89.0 in the plane of a and c, with a mean of 42.3. The polar vibrations' mean frequency, weighted by what each adds and taken over inverse squares, is only roughly 25 cm⁻¹.", "Optical vibrations at Γ, without the longitudinal shift, run from 19 to 819 cm⁻¹, and number 36. The lowest one's kinetic energy is 59% Ba and 39% O, and the highest one's 74% O and 26% Cr. With the field that a long polar wave brings, the highest frequency in any direction is 877 cm⁻¹."], "on_the_method": {"caveats": ["In PBE+U, whose gaps are usually too narrow, the least direct gap is only 0.63 eV, so the index and the figures that follow from it may be too large.", "The static permittivity is too unsure to count as a result. A polar vibration, at 19 cm⁻¹, is too near zero to tell whether the crystal would distort, since for such a vibration a real frequency under 22 cm⁻¹ can't be told from an imaginary one."]}}, "run_times": {"this_calculation": ["Our DFT code, PBE+U DFPT Γ-point phonons, permittivity and Born charges with their ground state (13 atoms, 200 k-points, 480-point k-mesh for the field's response in a reduced basis, 896-point k-mesh for the sum of the electric susceptibility, spin-polarised): 28 min on 16 vCPUs (AMD EPYC)."]}}